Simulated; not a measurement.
{"formula": "Sc6Ni13Ga4", "space_group": "Im-3m", "property": "optical response and colour of a metal", "method": {"name": "r²SCAN", "program": "dft", "known_error": "In our tests on 21 metals, its reflectance near 633 nm missed the measured one by 4 percentage points in the median, but by 19 to 28 in copper, TiN and AuAl₂, and in an earlier test by 38 in VN."}, "notes": ["The spectrum is that of independent particles, without local fields or spin–orbit coupling. The free electrons' damping isn't calculated, but taken as 0.1 eV. The transitions between bands are smeared by 0.1 eV, and their lifetimes, which would smooth peaks and dips, are left out.", "A reflectance is a flat surface's at normal incidence, and the colour is that of its mirror reflection in daylight. They and ε are means over polarisations. The film is free-standing and has that mean ε, and the sunlight is AM1.5G. The sphere is far smaller than the wavelength, and a value for a range is a mean over photon energy.", "The lowest plasmon is taken as the first energy at which ε₁ rises through zero with an ε₂ under 2, or under 5 if that zero is sharp. The strongest peak of energy loss can lie far higher. Over 8 eV ε₁ often grazes zero, so the plasmon can be many eV wide, and another zero could have counted. Its energy hasn't been tested against measurement."], "structure": {"cell": {"a": 8.597}, "sites": [["Sc", "12e", 0.2958, 0, 0], ["Ni", "2a", 0, 0, 0], ["Ni", "24h", 0, 0.3394, 0.3394], ["Ga", "8c", 0.25, 0.25, 0.25]], "relaxed_in": "r²SCAN", "starting_structure": "a guess, made by putting other elements into another crystal's structure, and relaxing or resizing it with learned potentials"}, "values": {"unscreened_plasma_energy_of_free_electrons_eV": 2.84, "lowest_plasmon_eV": 14.2, "interband_onset_eV": null, "reflectance_percent": {"450 nm": 57, "550 nm": 60, "633 nm": 64, "650 nm": 64}, "permittivity_at_633_nm": {"ε1": -7.9, "ε2": 25}, "interband_ε2": {"0.5 eV": 77, "0.75 eV": 64, "1 eV": 43, "1.25 eV": 27, "1.5 eV": 35, "2 eV": 23, "3 eV": 13, "5 eV": 6.8}, "plasmonic_quality_−ε1/ε2_at_633_nm": 0.32, "colour_CIELAB": {"L*": 82, "a*": 2, "b*": 4, "C*": 4}, "sunlight_absorbed_by_an_opaque_piece_percent": 38, "daylight_through_a_10_nm_film_percent": 22, "absorption_of_a_small_sphere_in_water_um2_per_um3": {"400 to 700 nm": 16, "700 to 1350 nm": 4.2}, "mean_interband_ε2_from_800_to_2500_nm": 46}, "ground_state": {"method": "r²SCAN", "program": "dft", "energy_above_hull_meV_per_atom": 0, "magnetic_order": "none"}, "notes_on_the_results": {"notes": ["The mean ε₁ first rises through zero at 1.23 eV, but with an ε₂ of 27 that is too damped to count as a plasmon. The lowest zero that is sharp, or has little loss, is the plasmon at 14.20 eV.", "The mean ε₂ of the transitions between bands is already over 1 at 0.3 eV, the lowest energy that is looked at, so no onset is given. A clear window, in which it stays under 1 just above the plasmon, is looked for only where the plasmon lies under 5 eV.", "The absorption of a small sphere of it in water has no strong, clear peak between 0.5 and 5 eV, but rises to 76 μm² per μm³ by 5 eV. The sphere's plasmon needs ε₁ near −3.5 and a small ε₂."]}, "run_times": {"this_property": ["r²SCAN single point with independent-particle optics (23 atoms, 6×6×6 k-mesh, 372 bands, k·p interpolation between the k-points): 4.3 min on 4 vCPUs (Intel Xeon)."]}}